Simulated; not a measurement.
{"formula": "Ti3GeN", "space_group": "Cmcm", "property": "surface energy and work function", "of": {"face": "(0 1 0)", "termination": "Ge, with 2 Ti at 1.33 Å beneath it as cut"}, "method": {"name": "r²SCAN on a slab", "program": "dft", "known_error": "In our r²SCAN tests, work functions were 0.2 eV too low on average and up to 0.7 (37 faces of 16 crystals), and five elements' mean surface energies within 21% of measurement; compounds' are untested."}, "notes": ["The surface stress is rough: in our test on one face of a metal, it went from 0.8 to 1.9 N/m with the mesh and the thickness.", "The cut isn't flat, but goes round some atoms.", "The cut breaks 31.3 Ti–Ge (2.60 to 2.71 Å) and 15.6 Ti–Ti (3.12 Å) bonds per nm², for the two new faces together.", "The slab is bare and stoichiometric. A learned potential (PET-OMat) chose its cut and starting positions, from which r²SCAN relaxed it. A reconstruction may have been missed, and no other thickness was tried."], "structure": {"cell": {"a": 3.17, "b": 10.455, "c": 8.065}, "sites": [["Ti", "4c", 0, 0.049, 0.25], ["Ti", "8f", 0, 0.373, 0.0479], ["Ge", "4c", 0, 0.7459, 0.25], ["N", "4a", 0, 0, 0]], "relaxed_in": "r²SCAN", "starting_structure": "a calculated one, made by putting other elements into a structure from the Materials Project or the Crystallography Open Database and relaxing it with the learned potential PET-OMat", "slab": {"atoms": 30, "thickness_A": 15.7, "surface_cell": {"a": 3.17, "b": 8.07, "gamma": 90.0}}}, "values": {"surface_energy_J_per_m2": 2.28, "work_function_eV": 4.81, "tensile_surface_stress_averaged_over_directions_N_per_m": 1.2, "outer_atoms_move_out_from_slab_middle_A": {"Ge": -0.07}}, "ground_state": {"method": "r²SCAN", "program": "dft", "energy_above_hull_meV_per_atom": 0, "magnetic_order": "none"}, "run_times": {"this_property": ["The learned potential PET-OMat, first guess at the structure, which DFT may not use (10 atoms): 10 s on 4 vCPUs (Intel Xeon).", "The learned potential PET-OMat, screening and relaxations of candidate slabs, 3 runs (at most 112 atoms): from 33 s (1 face) to 3.1 min (14 faces) on 16 vCPUs, summing to 4.4 min.", "r²SCAN relaxation in a fixed cell (50 atoms, 30 k-points, cell with vacuum, 5 steps): 4 s on one H100 GPU.", "r²SCAN single point (50 atoms, 56 k-points, cell with vacuum): 41 s on 16 vCPUs (AMD EPYC).", "r²SCAN single point (10 atoms, 1,568 k-points): 38 s on 4 vCPUs (AMD EPYC 9R45).", "r²SCAN relaxation in a fixed cell, 2 runs (cell with vacuum): 30 s (30 atoms, 60 k-points, 4 steps) and 82 s (20 atoms, 84 k-points, 5 steps) on 16 vCPUs (Intel Xeon).", "r²SCAN single point, 3 runs: from 33 s (30 atoms, 126 k-points, cell with vacuum) to 1.9 min (20 atoms, 180 k-points, cell with vacuum) on 16 vCPUs (Intel Xeon), summing to 3.0 min.", "r²SCAN single point (10 atoms, 1,638 k-points): 67 s on 4 vCPUs (Intel Xeon 6975P-C).", "Together these used 2.8 vCPU-hours and 4 s of an H100.", "These runs were for 3 cuts of its faces together."]}}